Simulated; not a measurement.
{"formula": "TlInSe2", "space_group": "I4/mcm", "property": "the elastic constants, and the bulk, shear and Young's moduli", "method": {"name": "small strains, starting from the crystal as relaxed in rev-vdW-DF2", "program": "VASP 6.6.1", "run_in": "rev-vdW-DF2", "as_run": ["VASP strained the relaxed crystal, in rev-vdW-DF2."], "in_general": "The cell is strained slightly along each independent direction, its atoms are relaxed, and the elastic constants are read from the stresses, in the ground state's own method and magnetic order. The moduli are Hill's means for a dense polycrystal at 0 K. They say how a perfect crystal gives at first, and nothing of when it yields or breaks. Our DFT code, VASP or ABINIT gives the forces and stresses, and our own scripts fit the constants to them. Outside our DFT code they also relax the atoms, and they correct VASP's stress for its cutoff."}, "notes": ["VASP strained the relaxed crystal, in rev-vdW-DF2."], "structure": {"cell": {"a": 8.086, "c": 6.909}, "sites": [["Tl", "4a", 0, 0, 0.25], ["In", "4b", 0, 0.5, 0.25], ["Se", "8h", 0.1754, 0.6754, 0]], "relaxed_in": "rev-vdW-DF2", "starting_structure": "a measured one from the Crystallography Open Database"}, "values": {"bulk_modulus_in_GPa": 29, "shear_modulus_in_GPa": 14, "Young's_modulus_in_GPa": 37}, "notes_on_the_results": {"notes": ["Elastic constants in GPa (atoms relaxed under strains of about 1%, x along a and y in the plane of a and b): C₁₁ = 44.2, C₁₂ = 17.4, C₁₃ = 16.1, C₃₃ = 75.1, C₄₄ = 12.7, C₆₆ = 11.8.", "A polycrystal, by Hill's mean: bulk modulus 28.5 GPa, shear modulus 14.5 GPa, Young's modulus 37.1 GPa, Poisson's ratio 0.28."]}, "run_times": {"this_calculation": ["The learned potential PET-OMat, finite-difference Hessian to precondition DFT's relaxation, 5 runs (8 atoms): 11 to 12 s each on 4 vCPUs (AMD EPYC), summing to 56 s.", "VASP, rev-vdW-DF2 relaxation in a fixed cell for the elastic constants, 5 runs (8 atoms, 6×6×6 k-mesh): from 90 s (1 step) to 7.3 min (3 steps) on 16 vCPUs, summing to 21 min.", "Together these used 5.7 vCPU-hours."]}}